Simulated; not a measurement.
{"formula": "Gd3Y13O24", "space_group": "P1", "property": "Bader charges", "method": {"name": "r²SCAN, with Bader's analysis of the density", "program": "our DFT code", "known_error": "In our tests on over 100 crystals, our DFT code's and VASP's mean charges of an element differed by 0.01 e in the median, and by about 0.3 e at most, in perchlorates, where our DFT code's match a calculation with all the electrons."}, "notes": ["A Bader charge is not an oxidation state: in a salt it's usually smaller, and in an alloy it also counts how the atoms share the space.", "Our own script averages the atoms' charges, and gives any maximum of the density on a bond between two like atoms of a non-metal or metalloid to those atoms.", "The remaining notes are on the crystal's structure and ground state.", "The gap in r²SCAN is typically 20 to 30% too narrow, by our tests.", "r²SCAN can choose the wrong magnetic order, or give one to a crystal that really has none."], "caution": "The crystal's structure or ground state is in some doubt; see the notes after the results.", "values": {"mean_charges_e": {"Gd": 2.12, "Y": 2.21, "O": -1.46}, "mean_basin_volumes_Å3": {"Gd": 15.2, "Y": 13.0, "O": 16.2}}, "structure": {"cell": {"a": 9.208, "b": 9.224, "c": 9.224, "alpha": 109.5, "beta": 109.43, "gamma": 109.44}, "sites": [["Gd", "1a", 0, 0, 0], ["Gd", "1a", 0.0318, 0.2173, 0.7483], ["Gd", "1a", 0.8128, 0.5308, 0.781], ["Y", "1a", 0.0321, 0.7165, 0.2502], ["Y", "1a", 0.0654, 0.5007, 0.5638], ["Y", "1a", 0.2506, 0.4686, 0.2832], ["Y", "1a", 0.2818, 0.2492, 0.5306], ["Y", "1a", 0.283, 0.7504, 0.032], ["Y", "1a", 0.3153, 0.0322, 0.7806], ["Y", "1a", 0.4981, 0.998, 0.4976], ["Y", "1a", 0.5309, 0.7827, 0.8137], ["Y", "1a", 0.532, 0.2816, 0.3131], ["Y", "1a", 0.564, 0.4995, 0.0642], ["Y", "1a", 0.7483, 0.966, 0.2804], ["Y", "1a", 0.7813, 0.25, 0.0333], ["Y", "1a", 0.781, 0.7483, 0.5294], ["O", "1a", 0.0104, 0.218, 0.4856], ["O", "1a", 0.0111, 0.4893, 0.303], ["O", "1a", 0.0216, 0.2639, 0.0031], ["O", "1a", 0.0462, 0.4827, 0.8028], ["O", "1a", 0.0523, 0.9752, 0.7678], ["O", "1a", 0.0555, 0.7918, 0.046], ["O", "1a", 0.239, 0.9784, 0.4994], ["O", "1a", 0.2533, 0.2109, 0.2636], ["O", "1a", 0.2722, 0.7823, 0.7928], ["O", "1a", 0.2931, 0.7178, 0.2705], ["O", "1a", 0.316, 0.2917, 0.8008], ["O", "1a", 0.3244, 0.5205, 0.5638], ["O", "1a", 0.51, 0.7068, 0.0203], ["O", "1a", 0.5111, 0.5209, 0.2916], ["O", "1a", 0.5206, 0.0198, 0.2592], ["O", "1a", 0.5413, 0.2381, 0.0624], ["O", "1a", 0.5499, 0.2773, 0.5705], ["O", "1a", 0.5543, 0.0116, 0.7608], ["O", "1a", 0.7369, 0.7383, 0.7567], ["O", "1a", 0.7476, 0.9854, 0.5387], ["O", "1a", 0.7709, 0.4772, 0.9921], ["O", "1a", 0.7889, 0.0208, 0.0728], ["O", "1a", 0.8126, 0.5091, 0.5171], ["O", "1a", 0.8237, 0.7601, 0.3023]], "relaxed_in": "r²SCAN", "starting_structure": "a calculated one from the Materials Project"}, "ground_state": {"method": "r²SCAN", "program": "our DFT code", "energy_above_hull_meV_per_atom": 1, "magnetic_order": "ferrimagnetic", "kind_of_order_is_decided_in_this_method": false}, "notes_on_the_results": {"notes": ["The remaining notes are on the crystal's structure and ground state.", "The magnetic order is undecided, since the lowest states are too close to rank with confidence."]}, "run_times": {"this_property": ["Our DFT code, r²SCAN single point with Bader charges (40 atoms, 4×4×4 k-mesh, spin-polarised): 4.3 min on 16 vCPUs (AMD EPYC)."]}}